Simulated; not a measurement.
{"formula": "Ca2BN2H", "space_group": "Pnma", "property": "Seebeck coefficient against doping and temperature", "of": {"carriers": "electrons"}, "method": {"name": "Boltzmann equation at a constant relaxation time, on r²SCAN's bands with spin–orbit coupling", "program": "The DFT code and BoltzTraP2 26.3.1", "known_error": "In our only tests with gaps over 1 eV in r²SCAN, on three oxides and TiCoSb, whose gaps reach 2.2 eV, it fell short of all 14 measured coefficients, typically by a third. Our checks add no k-points between the lines that a note describes, so a value can occasionally be off by several times what they show, above all where many bands cross near an edge, as in a supercell."}, "notes": ["Each mass is that of one parabolic band with as many electrons and the same conductivity or Seebeck coefficient.", "The values without an axis are for grains of all orientations side by side.", "While one sign of carrier conducts, the coefficient depends on how the relaxation time changes with energy, and not on its length. The second set of values has scattering in proportion to the density of states, which in doped crystals missed measurements by more, nearly always falling short, and sometimes had the wrong sign.", "The highest power factor is sought among the dopings of 10¹⁷ to 10²¹ per cm³ that give the coefficient the carriers' own sign, and leave the Fermi level within 0.5 eV of the gap.", "Doping only moves the Fermi level in the static crystal's bands, which is crude at 10²¹ per cm³. Phonon drag and polarons are left out, and whether the crystal can be so doped or so heated isn't calculated.", "The remaining notes are on the crystal's structure and ground state.", "The gap in r²SCAN is typically 20 to 30% too narrow, by our tests."], "values": {"net_doping_per_cm3": [1e+18, 1e+19, 1e+20, 1e+21], "seebeck_coefficient_microvolt_per_K": {"300 K": [-598, -400, -208, -63], "600 K": [-685, -487, -292, -119], "900 K": [-739, -541, -344, -160]}, "seebeck_coefficient_with_scattering_by_density_of_states_microvolt_per_K": {"300 K": [-554, -357, -168, -24], "600 K": [-632, -434, -238, -60], "900 K": [-678, -480, -283, -96]}, "seebeck_coefficient_by_axis_microvolt_per_K": {"a": {"300 K": [-595, -397, -206, -64], "600 K": [-682, -484, -288, -116], "900 K": [-734, -535, -338, -153]}, "b": {"300 K": [-604, -406, -216, -77], "600 K": [-702, -504, -309, -138], "900 K": [-758, -560, -363, -178]}, "c": {"300 K": [-597, -399, -207, -49], "600 K": [-675, -476, -280, -102], "900 K": [-727, -529, -332, -150]}}, "conductivity_over_relaxation_time_1e18_per_ohm_m_s": {"300 K": [0.022, 0.22, 2.1, 18], "600 K": [0.019, 0.19, 1.9, 16], "900 K": [0.016, 0.16, 1.6, 14]}, "conductivity_over_relaxation_time_by_axis_1e18_per_ohm_m_s": {"a": {"300 K": [0.028, 0.28, 2.7, 23], "600 K": [0.024, 0.24, 2.4, 20], "900 K": [0.02, 0.2, 2.0, 17]}, "b": {"300 K": [0.016, 0.16, 1.6, 16], "600 K": [0.016, 0.16, 1.6, 15], "900 K": [0.014, 0.14, 1.4, 13]}, "c": {"300 K": [0.021, 0.21, 2.1, 17], "600 K": [0.018, 0.18, 1.7, 14], "900 K": [0.014, 0.14, 1.4, 11]}}, "fermi_level_above_the_conduction_band_bottom_eV": {"300 K": [-0.11, -0.05, 0.01, 0.15], "600 K": [-0.29, -0.17, -0.04, 0.12], "900 K": [-0.49, -0.31, -0.13, 0.09]}, "conductivity_mass_in_electron_masses": {"300 K": [1.3, 1.3, 1.3, 1.5], "600 K": [1.5, 1.5, 1.5, 1.7], "900 K": [1.7, 1.7, 1.8, 2.0]}, "seebeck_mass_in_electron_masses": {"300 K": [2.2, 2.2, 2.2, 2.1], "600 K": [2.2, 2.2, 2.2, 2.2], "900 K": [2.2, 2.2, 2.2, 2.2]}, "highest_power_factor_over_relaxation_time_1e10_W_per_m_K2_s": {"300 K": 10, "600 K": 24, "900 K": 36}, "doping_at_that_power_factor_per_cm3": {"300 K": 2e+20, "600 K": 6e+20, "900 K": 9e+20}, "seebeck_coefficient_at_that_power_factor_microvolt_per_K": {"300 K": -145, "600 K": -154, "900 K": -169}, "gap_of_these_bands_eV": 3.42}, "structure": {"cell": {"a": 9.158, "b": 3.654, "c": 9.953}, "sites": [["Ca", "4c", 0.0264, 0.25, 0.1557], ["Ca", "4c", 0.1768, 0.25, 0.5241], ["B", "4c", 0.2344, 0.25, 0.8236], ["N", "4c", 0.1525, 0.25, 0.9359], ["N", "4c", 0.321, 0.25, 0.7171], ["H", "4c", 0.4592, 0.25, 0.104]], "relaxed_in": "r²SCAN", "starting_structure": "a measured one from the Crystallography Open Database"}, "ground_state": {"method": "r²SCAN", "program": "dft", "energy_above_hull_meV_per_atom": 0, "magnetic_order": "none"}, "notes_on_the_results": {"notes": ["The bands have a gap of 3.42 eV, against a gap of 3.42 eV without spin–orbit coupling.", "Within 0.3 eV of their bottom, the conduction bands have minima at the zone-boundary point k = (0, 0.5, 0.5) (one valley, shared by 2 bands), at a point near k = (0.21, 0, 0) (2 valleys, 0.20 eV higher) and at the zone-boundary point k = (0, 0, 0.5) (one valley, 0.30 eV higher). Here k is in the reciprocal axes of the conventional cell. Valleys with a barrier of under 15 meV between them count as one. Where two bands cross, the interpolation can make the crossing look like a valley.", "The sums count the calculated bands' states within 1.2 eV of the band edges, with BoltzTraP2's limit on the Fermi function's argument (fd._FD_XMAX) set to 60. For the second set, our script finds the mean squared velocity at each energy in bins of 0.005 meV, on up to eight randomly shifted k-meshes.", "BoltzTraP2 interpolated the bands from 348 k-points that symmetry leaves distinct, and misses further points near the edges by about 2 meV. The crystal's lattice planes lie up to 10.0 Å apart, so each k-point near a band edge was put on a line of 12 across the zone, at right angles to those planes. As a check, the sums were repeated with lines of half as many, and with a Fourier series that is smoother from one line to the next, each time with other random shifts. That changes the given tables of Seebeck coefficients and conductivities by 3% or less, with a coefficient's size taken as at least 86 μV/K and at most 500."]}, "run_times": {"this_property": ["r²SCAN+SOC single point with band energies, 3 runs (24 atoms, 32 k-points): from 7 s (bands at 6 k-points) to 60 s (bands at 133 k-points) on 16 vCPUs, summing to 89 s.", "r²SCAN+SOC single point with band energies (24 atoms, 32 k-points, bands at 223 k-points): 4.8 min on 16 vCPUs (Intel Xeon).", "BoltzTraP2, band interpolation and Boltzmann transport, 3 runs (24 atoms, 16 bands): from 14 s (192 irreducible k-points) to 23 s (348 irreducible k-points) on 4 vCPUs (AMD EPYC), summing to 58 s.", "BoltzTraP2, band interpolation and search for valleys (24 atoms, 16 bands, 131 irreducible k-points): 2 s on 4 vCPUs (AMD EPYC).", "Together these used 1.8 vCPU-hours."]}}